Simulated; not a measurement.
{"formula": "KLiTlBr3", "space_group": "P2_1/m", "property": "band gap", "method": {"name": "HSE06, without phonons or spin–orbit coupling, but for the values that name the coupling", "program": "dft", "known_error": "In our tests on ten halides of Tl or Pb, HSE06 without spin–orbit coupling missed the measured gap by 0.3 eV on average, either way."}, "notes": ["HSE06's band edges were sought on its k-mesh, at points where the ground state's bands lie at or near their edges, and where its own levels pointed to a narrower gap. So a place that symmetry doesn't fix is usually taken from those bands, and is only rough.", "The change that spin–orbit coupling makes to the gap is from HSE06 made self-consistent with it.", "In our tests on five halides of Tl or Pb, HSE06's gap with the coupling was 0.4 to 1.0 eV narrower than the measured one.", "Coordinates of k are in the reciprocal axes of the conventional cell."], "structure": {"cell": {"a": 9.802, "b": 4.296, "c": 9.677, "beta": 94.33}, "sites": [["K", "2e", 0.1458, 0.25, 0.1869], ["Li", "2e", 0.0923, 0.25, 0.5918], ["Tl", "2e", 0.6254, 0.25, 0.1865], ["Br", "2e", 0.1128, 0.25, 0.846], ["Br", "2e", 0.6188, 0.25, 0.8681], ["Br", "2e", 0.8356, 0.25, 0.5234]], "relaxed_in": "r²SCAN+rVV10", "starting_structure": "a calculated one from the Alexandria database"}, "values": {"band_gap_eV": 4.42, "gap_type": "indirect, but nearly direct", "valence_top_at": "near k = (0.5, 0.14, −0.5)", "conduction_bottom_at": "zone-boundary point k = (0.5, 0, −0.5)", "least_direct_gap_eV": 4.43, "least_direct_gap_at": "zone-boundary point k = (0.5, 0, −0.5)", "band_gap_with_spin_orbit_eV": 4.19, "gap_type_with_spin_orbit": "direct, or nearly so", "least_direct_gap_with_spin_orbit_eV": 4.19}, "ground_state": {"method": "r²SCAN+rVV10", "program": "dft", "energy_above_hull_meV_per_atom": 46, "band_gap_eV": 3.9, "band_gap_with_spin_orbit_eV": 3.67, "magnetic_order": "none"}, "notes_on_the_results": {"notes": ["At their nearest, the two edges' k-points lie 0.21 Å⁻¹ apart."]}, "run_times": {"this_property": ["HSE06 single point with band energies, 2 runs (12 atoms, 12 k-points): 14 s (bands at 2 k-points) and 25 s (bands at 6 k-points) on 16 vCPUs (Intel Xeon).", "HSE06+SOC single point with band energies (12 atoms, 12 k-points, bands at 2 k-points): 59 s on 16 vCPUs (AMD EPYC).", "Together these used 26 vCPU-minutes."]}}